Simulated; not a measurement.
{"formula": "Ca5Si2O8(SO4)", "space_group": "Pnma", "property": "elastic stiffness", "method": {"name": "r²SCAN, from the stresses under strains of about 1% with the atoms relaxed, at 0 K", "program": "dft", "known_error": "In our tests of r²SCAN on semiconductors and insulators without moments, the bulk modulus was typically 6% from the measured one (167 crystals), and the shear modulus 4%, mostly too high (57)."}, "notes": ["The constants are the independent ones, in Voigt's notation, with x along a and y in the plane of a and b.", "The first three moduli are a polycrystal's, as Hill's means of Reuss's and Voigt's bounds, and they give the sound speeds and the Debye temperature. The hydrostatic bulk modulus is a single crystal's, in the limit of zero pressure. The minimum conductivity is Cahill's estimate of what vibrations alone would carry in the same solid fully disordered, at high temperature, and isn't the crystal's.", "An elastically stable crystal can still have unstable vibrations.", "The remaining notes are on the crystal's structure and ground state.", "The gap in r²SCAN is typically 20 to 30% too narrow, by our tests."], "values": {"bulk_modulus_GPa": 79.7, "shear_modulus_GPa": 40.7, "young_modulus_GPa": 104, "poisson_ratio": 0.28, "elastically_stable": true, "elastic_constants_GPa": {"C11": 100, "C12": 55.6, "C13": 44.8, "C22": 145, "C23": 69.7, "C33": 154, "C44": 50.9, "C55": 35.5, "C66": 44.5}, "density_g_per_cm3": 2.99, "hydrostatic_bulk_modulus_GPa": 77.3, "bulk_modulus_bounds_GPa": [77.3, 82.2], "shear_modulus_bounds_GPa": [39.9, 41.5], "universal_anisotropy_index": 0.26, "bulk_over_shear_modulus": 1.96, "young_moduli_along_x_y_z_GPa": [76.1, 99.1, 117], "linear_compressibilities_along_x_y_z_per_TPa": [7.08, 2.63, 3.24], "longitudinal_sound_speed_km_per_s": 6.69, "transverse_sound_speed_km_per_s": 3.69, "mean_sound_speed_km_per_s": 4.11, "debye_temperature_K": 516, "minimum_lattice_thermal_conductivity_W_per_m_K": 1.4}, "measured": ["Measured: density 2.94 g/cm³ (ternesite, orthorhombic)."], "structure": {"cell": {"a": 6.834, "b": 15.364, "c": 10.167}, "sites": [["Ca", "4c", 0.0482, 0.25, 0.1896], ["Ca", "8d", 0.1366, 0.5867, 0.5678], ["Ca", "8d", 0.144, 0.5963, 0.1589], ["Si", "8d", 0.1534, 0.5747, 0.8668], ["S", "4c", 0.0183, 0.25, 0.587], ["O", "4c", 0.2334, 0.25, 0.6015], ["O", "4c", 0.4556, 0.25, 0.0528], ["O", "8d", 0.0322, 0.1098, 0.0451], ["O", "8d", 0.0625, 0.6704, 0.3516], ["O", "8d", 0.1112, 0.0085, 0.7695], ["O", "8d", 0.1812, 0.0503, 0.4764], ["O", "8d", 0.2144, 0.6543, 0.7691]], "relaxed_in": "r²SCAN", "starting_structure": "a measured one from the Crystallography Open Database"}, "ground_state": {"method": "r²SCAN", "program": "dft", "energy_above_hull_meV_per_atom": 2, "magnetic_order": "none"}, "run_times": {"this_property": ["r²SCAN relaxation in a fixed cell for the elastic constants, 4 runs (80 atoms, 24 k-points): from 39 s (4 steps) to 79 s (6 steps) on 16 vCPUs (AMD EPYC), summing to 3.9 min.", "r²SCAN relaxation in a fixed cell for the elastic constants, 3 runs (80 atoms, 24 k-points): from 6 s (6 steps) to 7 s (7 steps) on one H100 GPU, summing to 18 s.", "Together these used 62 vCPU-minutes and 18 s of an H100."]}}